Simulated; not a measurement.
{"formula": "GaP", "space_group": "F-43m", "property": "the band gap in LAK, TASK, mTASK or HLE17, semilocal stand-ins for a hybrid", "method": {"name": "a meta-GGA made for gaps, starting from the crystal as relaxed in r²SCAN", "program": "VASP 6.6.1", "settings": {"functional": "TASK"}, "run_in": "TASK", "in_general": "Each meta-GGA is self-consistent on the ground state's structure and magnetic order, without spin–orbit coupling. In our tests against measured gaps, mean errors for s–p semiconductors and wide-gap insulators were: TASK +0.1 and −0.5 eV, mTASK +0.4 and +0.5, LAK −0.2 and −2.4, HLE17 −0.3 and −1.7, and r²SCAN −0.6 and −2.5. All were low for oxides with empty d shells, and TASK averaged −0.7 in oxides and fluorides. VASP gives the levels, and our own scripts find the band edges. Any check in GPAW calls Libxc through a wrapper of our own for LAK and HLE17, and makes some of its PAW files afresh."}, "values": {"band_gap_in_TASK_in_eV": 2.36, "excess_of_the_least_direct_gap_over_the_band_gap_in_TASK_in_eV": 0.8}, "structure": {"cell": {"a": 5.451}, "sites": [["Ga", "4a", 0, 0, 0], ["P", "4c", 0.25, 0.25, 0.25]], "relaxed_in": "r²SCAN", "starting_structure": "a measured one from the Crystallography Open Database"}, "notes_on_the_results": {"notes": ["Band gap in TASK, by VASP, on the structure that r²SCAN gave: 2.36 eV, indirect, from Γ to a point near k = (0.82, 0, 0). The least direct gap is 3.16 eV, at Γ. Here k is in the reciprocal axes of the conventional cell.", "Band gap in r²SCAN itself, by our DFT code in the ground state: 1.84 eV, indirect, from Γ to a point near k = (0.85, 0, 0)."]}, "run_times": {"this_calculation": ["VASP, TASK ground state and band-edge search (2 atoms, 6×6×6 k-mesh): 22 s on 16 vCPUs (AMD EPYC)."]}}